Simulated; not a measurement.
{"formula": "Mg2B2O5", "space_group": "P2_1/c", "property": "large polarons", "method": {"name": "r²SCAN, by Fröhlich's model and Feynman's solution of it, from the band masses, the Born charges and the vibrations at Γ", "program": "dft", "known_error": "In our tests on six simple semiconductors and halides, the electrons' coupling lay within 20% of the value that follows from measurements in five (listed by Devreese, arXiv:cond-mat/0004497) and was half of it in CuCl (whose measured phonon we took from memory), and holes, edges of d or f bands and compounds of Pb, Bi or Po weren't tested."}, "notes": ["Masses are in electron masses, at the polar phonons' energy from each band edge, and α is the Fröhlich coupling. The model leaves out short-range forces, which can trap a carrier whatever its α.", "Here k is in the reciprocal vectors of the cell that is given.", "The remaining notes are on the crystal's structure and ground state.", "The gap in r²SCAN is typically 20 to 30% too narrow, by our tests."], "structure": {"cell": {"a": 9.19, "b": 3.112, "c": 12.324, "beta": 104.39}, "sites": [["Mg", "4e", 0.1026, 0.2138, 0.1863], ["Mg", "4e", 0.3546, 0.707, 0.1049], ["B", "4e", 0.1693, 0.1531, 0.4396], ["B", "4e", 0.3569, 0.7254, 0.8407], ["O", "4e", 0.0538, 0.213, 0.3478], ["O", "4e", 0.1801, 0.2218, 0.0465], ["O", "4e", 0.2584, 0.7242, 0.2384], ["O", "4e", 0.3004, 0.5744, 0.9307], ["O", "4e", 0.4952, 0.198, 0.1374]], "relaxed_in": "r²SCAN", "starting_structure": "a measured one from the Crystallography Open Database"}, "values": {"electron_frohlich_coupling": 2.05, "electron_polaron_binding_meV": 179, "electron_polaron_mass_m_e": 0.72, "hole_frohlich_coupling": null, "hole_polaron_binding_meV": null, "hole_polaron_mass_m_e": null, "mean_longitudinal_polar_phonon_meV": 85}, "ground_state": {"method": "r²SCAN", "program": "dft", "energy_above_hull_meV_per_atom": 0, "magnetic_order": "none"}, "notes_on_the_results": {"notes": ["ε∞ is 2.69 and ε₀ is 6.69, and 1/ε∞ − 1/ε₀, as a mean over directions, is 0.223. The longitudinal polar modes that screen most lie between 50 and 189 meV. One mean stands for them only roughly.", "Electrons, at Γ: the conductivity mass is 0.48, and α uses ⟨√m⟩² = 0.49. Summed over the polar modes, α is 2.05, and with a mean phonon of 85 meV the length √(ħ/2mω) is 9.6 Å. The polaron is bound by 179 meV, and its mass is 0.72.", "Holes, at a point near k = (0.49, 0.17, 0.05): the conductivity mass is 11, and α uses ⟨√m⟩² = 19. Summed over the polar modes, α is 12.82, and with a mean phonon of 84 meV the length √(ħ/2mω) is 1.6 Å. The polaron is bound by 1710 meV, and its mass is 3800. By direction and band, the masses run from about 8.0 to 36 or more, so one mass stands for them only roughly. The polaron's binding and mass are unsure, since so strongly coupled a carrier may well trap itself and hop, which a large polaron's model doesn't describe. None of these numbers for the holes counts as a value, since in r²SCAN another valley at a point near k = (0.43, 0.04, 0.27), or a flat stretch of the band, lies within 0.05 eV of their edge, and the model leaves that out."]}, "run_times": {"this_property": ["r²SCAN DFPT Γ-point phonons, permittivity and Born charges with their ground state (36 atoms, 30 k-points, further k-points of its own for the field's response): 72 s on 16 vCPUs (AMD EPYC).", "r²SCAN single point with band energies, 4 runs (36 atoms, 30 k-points): from 7 s (bands at 15 k-points) to 54 s (bands at 392 k-points) on 16 vCPUs (AMD EPYC), summing to 96 s.", "Together these used 45 vCPU-minutes."]}}